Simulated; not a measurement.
{"property": "hyperfine couplings of a paramagnetic defect, as ESR and ENDOR would see them", "host": "α-quartz SiO₂", "formula": "SiO2", "defect": "C on a site of Si next to Ge on a site of Si", "symbol": "C_Si–Ge_Si", "charge": 1, "spin_S": "1/2", "method": "Every coupling is calculated by DFT, and not measured, in the plane-wave PAW program VASP 6.6.1 (a patched build), with the tensors as in Szász, Hornos, Marsman and Gali (Phys. Rev. B 88, 075202). Each is under its method's name: the screened hybrid HSE06; DD-PBE0, an unscreened hybrid with a share of 1/ε∞ = 0.417 of exact exchange (with ε∞ from r²SCAN in our DFT code); the meta-GGA r²SCAN; or the GGA PBEsol. With less exact exchange a trapped carrier tends to spread further. The cell has 144 sites, on r²SCAN's lattice from our DFT code, with the Γ point alone, a cutoff of 400 eV and the PAW files C, Ge_d_GW, O and Si_GW. The starting structure and the spin came from an earlier search over sites, shapes and spins, in r²SCAN and HSE06 in our DFT code. HSE06 relaxed it at that spin, aiming at forces under 0.05 eV/Å. Each method was then made self-consistent at that one structure and spin, from HSE06's orbitals. The contact term includes VASP's perturbative term for the core's polarisation at C and O, which VASP finds with a GGA's potential in every method. It leaves out the frozen core's polarisation at Ge and Si. The calculation is scalar-relativistic, with no spin–orbit coupling, and so has no g shift and no orbital term. It has no vibrations either. Nuclear spins, moments and abundances are from EasySpin's table, after Stone (IAEA INDC(NDS)-0658 and 0650).", "lab_check": "For nuclei other than transition-metal guests' own, the method passed its check against 73 measured couplings of 45 centres: HSE06's median error in a coupling's size was 7%, with 65 within 30%. DD-PBE0's was 7%, r²SCAN's 10% and PBEsol's 19%. HSE06's median error in 16 measured quadrupole couplings' sizes was 8%, and 58 of 71 centres had the point group of their source's model. Signs weren't checked, and many of the measured values were read from abstracts or from others' tables. Another 8 measured centres have no finished calculation.", "known_error": "In tests in HSE06 on a few centres, the largest coupling of the atom with the most spin changed by up to 7% in a cell twice as large (5 centres, in SiC, AlN, Si₃N₄ and HfO₂), by up to 3% with a higher cutoff and finer grids (9 centres), and by under 1% when relaxed further (10). In the first two of those tests, weaker couplings changed by up to 11% and 6%. All of those were at the Γ point. For five more centres in smaller cells of InGaZnO₄, In₂O₃ and ZnO, three of them at a mean-value point, the higher cutoff and finer grids changed none by over 4%. In narrower gaps the spin reaches further, and the errors are larger: for Se⁺ in Si, in PBEsol, 512 sites on a mesh changed the nearest Si's coupling by about 20%, and a weaker one by over a factor of two. Each PAW file was tested on a few small radicals or free ions, against all-electron X2C in PySCF in the same functional, with the coupling's operator by our own code. Each isotope below has VASP's error in a for the worst test with s-like spin, and for the worst with pure p or d spin, whose a comes from polarisation alone, where there was such a test. Those errors are percentages of the all-electron HSE06 value, and a positive one lies on the side away from zero. With p or d spin, much of r²SCAN's and PBEsol's difference from HSE06 in a is this error in the core's treatment, so b and the atoms' spins compare the functionals more fairly. The field gradients weren't tested in that way. Quadrupole couplings of B, Zn, Ga, Ge and In may be somewhat off. Searching 61 defects again, with three times the random moves, found a lower state at 7 of their 183 stable charges (4%).", "definitions": "Couplings are for H = S·A·I, with the state's whole spin S, and include the sign of the isotope's magnetic moment. The isotropic part a is the contact term. The axial part b is half of the dipolar principal value of largest size, so an axial tensor has a + 2b along its axis and a − b across it. At g = 2, 28.0 MHz splits a line by 1 mT. Vzz is the electric field gradient's principal value of largest size, and η is |Vxx − Vyy|/|Vzz|. In the methods other than HSE06, b and Vzz are from the principal values whose axes lie nearest to HSE06's. An atom's spin is the net spin, in electrons, of all the space that is nearer to it than to any other atom, so a vacancy's is shared among its neighbours. The parts by angular momentum are those within its PAW sphere, which misses much of a diffuse orbital and can take in some of a neighbour's. Places are in Å from the defect's middle. They and the axes are in the Cartesian frame of the primitive cell below. A small v is a vacancy.", "structure_in_HSE06": {"in_words": "One Ge lies on a 4-fold site of Si, with 4 O at 1.71 to 1.82 Å. One C lies 0.68 Å from a 4-fold site of Si, with 3 O at 1.27 to 1.28 Å. Those two atoms are 2.88 Å apart.", "atoms_as_element_x_y_z_spin": ["Ge 0.91 -0.89 0.67 0.00", "C -0.91 0.89 -0.67 0.00", "O -1.40 0.10 -1.54 0.00", "O -1.52 2.00 -0.48 0.00", "O 0.11 0.62 0.05 0.00", "O 0.99 -1.96 -0.65 0.00", "O -0.11 -1.46 1.92 0.00", "O 2.43 -0.41 1.31 0.00", "O 0.54 1.75 -2.49 0.93"]}, "spin_on_all_atoms_by_element": {"HSE06": {"C": 0.0, "Ge": 0.0, "O": 1.0, "Si": 0.0}, "DD-PBE0": {"C": 0.0, "Ge": 0.0, "O": 1.0, "Si": 0.0}, "r²SCAN": {"C": 0.0, "Ge": 0.0, "O": 1.01, "Si": -0.01}, "PBEsol": {"C": 0.0, "Ge": 0.0, "O": 1.01, "Si": -0.01}}, "isotopes": {"¹³C": {"I": "1/2", "γ/2π_MHz/T": 10.708, "natural_abundance_percent": 1.07, "tests_on_radicals": {"with s-like spin": {"all_electron_a_in_HSE06_MHz": 288, "VASP's_error_percent": {"HSE06": 1, "r²SCAN": 9, "PBEsol": 5}}, "with pure p spin": {"all_electron_a_in_HSE06_MHz": 83.2, "VASP's_error_percent": {"HSE06": 5, "r²SCAN": 40, "PBEsol": 19}}, "VASP's_error_in_b_in_HSE06_percent": 3}}, "⁷³Ge": {"I": "9/2", "γ/2π_MHz/T": -1.49, "Q_barn": -0.19, "natural_abundance_percent": 7.73, "tests_on_radicals": {"with s-like spin": {"all_electron_a_in_HSE06_MHz": -209, "VASP's_error_percent": {"HSE06": -3, "r²SCAN": -4, "PBEsol": 0}}, "with pure p spin": {"all_electron_a_in_HSE06_MHz": -60.2, "VASP's_error_percent": {"HSE06": -12, "r²SCAN": -18, "PBEsol": 1}}, "VASP's_error_in_b_in_HSE06_percent": -1}}, "¹⁷O": {"I": "5/2", "γ/2π_MHz/T": -5.774, "Q_barn": -0.0256, "natural_abundance_percent": 0.038, "tests_on_radicals": {"with s-like spin": {"all_electron_a_in_HSE06_MHz": -275, "VASP's_error_percent": {"HSE06": 3, "r²SCAN": 15, "PBEsol": 6}}, "with pure p spin": {"all_electron_a_in_HSE06_MHz": -58.8, "VASP's_error_percent": {"HSE06": 5, "r²SCAN": 69, "PBEsol": 19}}, "VASP's_error_in_b_in_HSE06_percent": 2}}, "²⁹Si": {"I": "1/2", "γ/2π_MHz/T": -8.465, "natural_abundance_percent": 4.6832, "tests_on_radicals": {"with s-like spin": {"all_electron_a_in_HSE06_MHz": -416, "VASP's_error_percent": {"HSE06": 1, "r²SCAN": -5, "PBEsol": 2}}, "with pure p spin": {"all_electron_a_in_HSE06_MHz": -145, "VASP's_error_percent": {"HSE06": 3, "r²SCAN": -15, "PBEsol": 8}}, "VASP's_error_in_b_in_HSE06_percent": -1}}}, "about_the_shells": "No symmetry was imposed on the runs. The approximate point group has those of the crystal's operations that keep the nearby atoms within 0.07 Å (0.2 Å in a flexible network, if its bonds match), and the main spins and their couplings within 15%, in HSE06 or on a mesh if one was run. Spins and tensors are averaged over it, since the supercell and its k-point often have less symmetry than the defect. Where they split like nuclei by more than that, the group found is too low. A shell is the nuclei of one element that lie about as far from the defect's middle and whose principal values match within about 5% of the largest, by symmetry or by chance. Its values are their mean, and its place, neighbours and axis are those of one of them. Only the defect's own atoms, those with the most spin and the most strongly coupled are given, and none that lies nearly as close to the defect's image in the next cell. The values are for one frozen structure, whose spin can be gathered on fewer atoms than ESR finds. A real centre that hops or tunnels between like distortions shows their average, and one on another of the host's sites may differ.", "approximate_point_group": "C1", "shells": [{"nucleus": "¹³C", "count": 1, "role": "the defect's own", "place_Å": "-0.91 0.89 -0.67", "from_the_nearest_atom_with_the_most_spin_Å": 2.48, "neighbours": "3 O at 1.27 to 1.28 Å", "spin_on_each_atom": {"HSE06": -0.001, "DD-PBE0": -0.001, "r²SCAN": -0.001, "PBEsol": -0.002}, "isotropic_a_MHz": {"HSE06": 0.07, "DD-PBE0": 0.11, "r²SCAN": 0.02, "PBEsol": -0.11}, "core's_part_of_a_in_HSE06_MHz": 0.01, "axial_b_MHz": {"HSE06": 1.03, "DD-PBE0": 1.07, "r²SCAN": 1.02, "PBEsol": 0.9}, "principal_values_in_HSE06_MHz": [2.14, -1.07, -0.85], "axis_of_b_in_HSE06": "-0.59 -0.35 0.73"}, {"nucleus": "⁷³Ge", "count": 1, "role": "the defect's own", "place_Å": "0.91 -0.89 0.67", "from_the_nearest_atom_with_the_most_spin_Å": 4.14, "neighbours": "4 O at 1.71 to 1.82 Å", "spin_on_each_atom": {"HSE06": 0.0, "DD-PBE0": 0.0, "r²SCAN": 0.0, "PBEsol": 0.0}, "isotropic_a_MHz": {"HSE06": 0.09, "DD-PBE0": 0.06, "r²SCAN": 0.14, "PBEsol": 0.2}, "axial_b_MHz": {"HSE06": -0.04, "DD-PBE0": -0.04, "r²SCAN": -0.03, "PBEsol": -0.03}, "principal_values_in_HSE06_MHz": [0.12, 0.12, 0.02], "quadrupole_coupling_eQVzz/h_MHz": {"HSE06": -57.6, "DD-PBE0": -59.8, "r²SCAN": -55.0, "PBEsol": -53.2}, "η_in_HSE06": 0.14}, {"nucleus": "¹⁷O", "count": 1, "role": "the one with the most spin in HSE06", "place_Å": "0.54 1.75 -2.49", "neighbours": "1 Si at 1.66 Å", "spin_on_each_atom": {"HSE06": 0.929, "DD-PBE0": 0.952, "r²SCAN": 0.902, "PBEsol": 0.825}, "spin_in_its_sphere_in_HSE06": {"s": 0.012, "p": 0.72}, "isotropic_a_MHz": {"HSE06": -38.9, "DD-PBE0": -49.2, "r²SCAN": -92.6}, "core's_part_of_a_in_HSE06_MHz": 112, "axial_b_MHz": {"HSE06": -135, "DD-PBE0": -137, "r²SCAN": -132, "PBEsol": -119}, "principal_values_in_HSE06_MHz": [-308, 96.8, 95.1], "axis_of_b_in_HSE06": "0.78 -0.12 0.61", "quadrupole_coupling_eQVzz/h_MHz": {"HSE06": -15.8, "DD-PBE0": -16.2, "r²SCAN": -15.4, "PBEsol": -13.7}, "η_in_HSE06": 0.46}, {"nucleus": "²⁹Si", "count": 1, "place_Å": "1.03 3.26 -2.98", "from_the_nearest_atom_with_the_most_spin_Å": 1.66, "neighbours": "4 O at 1.60 to 1.66 Å", "spin_on_each_atom": {"HSE06": -0.003, "DD-PBE0": -0.003, "r²SCAN": -0.008, "PBEsol": -0.006}, "spin_in_its_sphere_in_HSE06": {"s": -0.004, "p": -0.009, "d": 0.003}, "isotropic_a_MHz": {"HSE06": 39.0, "DD-PBE0": 40.7, "r²SCAN": 41.0, "PBEsol": 38.7}, "axial_b_MHz": {"HSE06": -0.94, "DD-PBE0": -0.78, "r²SCAN": -0.78, "PBEsol": -0.89}, "principal_values_in_HSE06_MHz": [40.2, 39.7, 37.1], "axis_of_b_in_HSE06": "0.29 0.92 -0.27"}, {"nucleus": "¹⁷O", "count": 1, "place_Å": "-0.03 3.66 -4.11", "from_the_nearest_atom_with_the_most_spin_Å": 2.57, "neighbours": "2 Si at 1.60 to 1.62 Å", "spin_on_each_atom": {"HSE06": 0.05, "DD-PBE0": 0.036, "r²SCAN": 0.067, "PBEsol": 0.097}, "spin_in_its_sphere_in_HSE06": {"s": 0.001, "p": 0.046}, "isotropic_a_MHz": {"HSE06": -2.82, "DD-PBE0": -4.7, "r²SCAN": -5.77, "PBEsol": -0.23}, "core's_part_of_a_in_HSE06_MHz": 7.9, "axial_b_MHz": {"HSE06": -9.78, "DD-PBE0": -7.52, "r²SCAN": -12.6, "PBEsol": -16.6}, "principal_values_in_HSE06_MHz": [-22.4, 6.97, 6.94], "axis_of_b_in_HSE06": "0.08 0.88 -0.47", "quadrupole_coupling_eQVzz/h_MHz": {"HSE06": -5.28, "DD-PBE0": -5.5, "r²SCAN": -4.89, "PBEsol": -4.6}, "η_in_HSE06": 0.43}, {"nucleus": "²⁹Si", "count": 1, "place_Å": "-1.49 3.43 -4.78", "from_the_nearest_atom_with_the_most_spin_Å": 3.49, "neighbours": "4 O at 1.61 to 1.62 Å", "spin_on_each_atom": {"HSE06": 0.0, "DD-PBE0": 0.0, "r²SCAN": 0.0, "PBEsol": 0.0}, "isotropic_a_MHz": {"HSE06": 1.88, "DD-PBE0": 1.66, "r²SCAN": 2.61, "PBEsol": 3.17}, "axial_b_MHz": {"HSE06": -0.45, "DD-PBE0": -0.42, "r²SCAN": -0.49, "PBEsol": -0.58}, "principal_values_in_HSE06_MHz": [2.39, 2.27, 0.98], "axis_of_b_in_HSE06": "0.58 -0.50 0.64"}, {"nucleus": "²⁹Si", "count": 1, "place_Å": "3.50 3.49 -4.77", "from_the_nearest_atom_with_the_most_spin_Å": 4.12, "neighbours": "4 O at 1.61 Å", "spin_on_each_atom": {"HSE06": 0.0, "DD-PBE0": 0.0, "r²SCAN": 0.0, "PBEsol": 0.0}, "isotropic_a_MHz": {"HSE06": -0.71, "DD-PBE0": -0.61, "r²SCAN": -0.71, "PBEsol": -0.35}, "axial_b_MHz": {"HSE06": -0.33, "DD-PBE0": -0.31, "r²SCAN": -0.34, "PBEsol": -0.33}, "principal_values_in_HSE06_MHz": [-1.36, -0.4, -0.36], "axis_of_b_in_HSE06": "0.75 0.25 -0.61"}, {"nucleus": "²⁹Si", "count": 1, "place_Å": "1.95 5.42 -1.09", "from_the_nearest_atom_with_the_most_spin_Å": 4.17, "neighbours": "4 O at 1.61 to 1.62 Å", "spin_on_each_atom": {"HSE06": 0.0, "DD-PBE0": 0.0, "r²SCAN": 0.0, "PBEsol": 0.0}, "isotropic_a_MHz": {"HSE06": 1.08, "DD-PBE0": 1.03, "r²SCAN": 1.37, "PBEsol": 1.54}, "axial_b_MHz": {"HSE06": -0.18, "DD-PBE0": -0.18, "r²SCAN": -0.17, "PBEsol": -0.18}, "principal_values_in_HSE06_MHz": [1.27, 1.24, 0.73], "axis_of_b_in_HSE06": "0.29 0.90 0.31"}], "agreement_between_methods": {"about": "Each is against HSE06. The overlap is 1 − Σ|s − s′|/Σ(|s| + |s′|) over all atoms, and is 1 where their spins are the same. The counts and the mean are over the shells above that have a principal value of 5 MHz or more in HSE06, and the mean is of the changes' sizes, in the principal value whose axis lies nearest to that of HSE06's largest.", "DD-PBE0": {"overlap_of_the_atoms'_spins": 0.98, "shells_with_the_same_sign_of_a": "3 of 3", "same_strongest_shell": true, "mean_change_in_the_largest_principal_value_percent": 7}, "r²SCAN": {"overlap_of_the_atoms'_spins": 0.97, "shells_with_the_same_sign_of_a": "3 of 3", "same_strongest_shell": true, "mean_change_in_the_largest_principal_value_percent": 19}, "PBEsol": {"overlap_of_the_atoms'_spins": 0.89, "shells_with_the_same_sign_of_a": "3 of 3", "same_strongest_shell": true, "mean_change_in_the_largest_principal_value_percent": 22}}, "host_crystal": {"space_group": "P3_221", "primitive_cell_Å": ["4.9192 0.0000 0.0000", "-2.4596 4.2602 0.0000", "0.0000 0.0000 5.4160"], "supercell_matrix": [[-2, 1, 0], [-2, -3, 0], [2, 1, 2]], "nearest_image_Å": 13}, "run_times": ["a rough start in PBEsol or PBEsol+U, an HSE06 relaxation, and the couplings in HSE06 and then in the three other methods, in VASP (144 atoms): 4,377 s on 16 vCPUs (AMD EPYC)."]}